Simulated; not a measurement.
{"formula": "Ta4AlC3", "space_group": "P6_3/mmc", "property": "the elastic constants, and the bulk, shear and Young's moduli", "method": {"name": "small strains, starting from the crystal as relaxed in LAK", "program": "VASP 6.6.1", "run_in": "LAK", "as_run": ["VASP strained the relaxed crystal, in LAK."], "in_general": "The cell is strained slightly along each independent direction, its atoms are relaxed, and the elastic constants are read from the stresses, in the ground state's own method and magnetic order. The moduli are Hill's means for a dense polycrystal at 0 K. They say how a perfect crystal gives at first, and nothing of when it yields or breaks. Our DFT code, VASP or ABINIT gives the forces and stresses, and our own scripts fit the constants to them. Outside our DFT code they also relax the atoms, and they correct VASP's stress for its cutoff.", "caveats": ["Two forms have this group. This is α, of the Ti₄AlN₃ type, and β is calculated apart."]}, "notes": ["VASP strained the relaxed crystal, in LAK."], "structure": {"cell": {"a": 3.141, "c": 24.324}, "sites": [["Ta", "4e", 0, 0, 0.1574], ["Ta", "4f", "1/3", "2/3", 0.0551], ["Al", "2c", "1/3", "2/3", 0.25], ["C", "2a", 0, 0, 0], ["C", "4f", "1/3", "2/3", 0.6076]], "relaxed_in": "LAK", "starting_structure": "a measured one from the Crystallography Open Database"}, "values": {"bulk_modulus_in_GPa": 246, "shear_modulus_in_GPa": 160, "Young's_modulus_in_GPa": 394}, "notes_on_the_results": {"notes": ["Elastic constants in GPa (atoms relaxed under strains of about 2%, x along a and y in the plane of a and b): C₁₁ = 459, C₁₂ = 157, C₁₃ = 148, C₃₃ = 394, C₄₄ = 185.", "A polycrystal, by Hill's mean: bulk modulus 246 GPa, shear modulus 160 GPa, Young's modulus 394 GPa, Poisson's ratio 0.23."]}, "run_times": {"this_calculation": ["The learned potential PET-OMat, finite-difference Hessian to precondition DFT's relaxation, 4 runs (16 atoms): 9 to 11 s each on 4 vCPUs (Intel Xeon), summing to 41 s.", "VASP, LAK relaxation in a fixed cell for the elastic constants, 2 runs (16 atoms, 972 k-points): 14 min (3 steps) and 14 min (4 steps) on 16 vCPUs (AMD EPYC).", "VASP, LAK relaxation in a fixed cell for the elastic constants, 2 runs (16 atoms, 972 k-points, 4 steps): 43 to 84 min each on 32 vCPUs.", "Together these used 75 vCPU-hours."]}}